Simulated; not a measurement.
{"pair": "Mo–Cs", "atomic_numbers": [42, 55], "series": ["Short-range repulsion between Mo and another atom", "Short-range repulsion between Cs and another atom"], "about": "The energy of two neutral atoms as they're pushed together, over that of the separate atoms in the same method. It sets how an ion scatters and slows in plasma etching, sputtering and implantation. Each value is that of the lowest electronic state found with the nuclei at rest. A real collision can be too fast to stay in that state, and can eject electrons, and in a solid the neighbours change the last few eV.", "method": "All-electron calculations in PySCF, spin-unrestricted, with scalar relativity (spin-free X2C), Gaussian nuclei, density fitting and no spin–orbit coupling. The basis is Dyall's uncontracted all-electron triple-zeta one, to which we added even-tempered diffuse functions, and d and f functions in its gaps. It has no counterpoise correction. Of the functionals, r²SCAN is the main one, and only ωB97M-V has a term for dispersion.", "search": "At each distance r²SCAN searched the spins and the numbers of filled σ, π, δ and φ orbitals, in the like double-zeta basis, with real orbitals and the symmetry C2v. It moved one electron at a time, tried the neighbouring distances' configurations and orbitals, and tried opposite spins on the two atoms. The other methods ranked up to twelve of its configurations within 2 eV of its lowest, in that basis. Its own lowest few and each of theirs were then run in the triple-zeta basis, where each method gives its lowest. They all start from r²SCAN's orbitals, so they can miss a state that it puts higher or lacks, as where Hartree–Fock would part the two spins further, or slide into another of the same symmetry. No solution's stability was tested, so one may be a saddle point, and too high. For each free atom, up to eight within 2 eV were run in every method. A d-block atom was also run from every high-spin filling of its s and d orbitals, and of their hybrids. Under about 100 eV, Hartree–Fock then made a like search of its own for the pair, and gives the lower of its two results. MP2 and CCSD(T) weren't run on that search's states.", "correlated_methods": "CCSD(T) is unrestricted MP2 in the triple-zeta basis, plus the difference between CCSD(T) and MP2 in the double-zeta one, without its highest empty orbitals. For the pair it's the lowest over the configurations that are lowest in r²SCAN, ωB97M-V or MP2. A run with an amplitude over 0.6 has broken down, and isn't counted, for the pair or for an atom. CCSD(T) also needs the same Hartree–Fock determinant in both bases. So under 100 eV it isn't given where a jump in the difference between their MP2 correlation energies suggests otherwise, as at about 0.2% of points. MP2 and CCSD(T) correlate the outer 33 of the 97 electrons, and are given only at distances where a gap still lies between those and the rest. In MP2 tests of four heavy pairs that freeze shallow shells, that raised the repulsion by up to 4% at 20 to 110 eV, and by up to 16% at a few eV.", "formulas": "ZBL, Kr–C and Molière aren't calculations of this pair. They're the general screened Coulomb formulas that simulators of sputtering and implantation use, with the last two on Firsov's screening length, as in SDTrimSP's manual (Mutzke et al., report IPP 2019-02).", "numerical_checks": "A sample of 89 pairs was searched again, about twice as widely. Atoms with open d shells are the hardest to search, and there is one such atom in 39 of those pairs, and two in 14. Of the sample's 1845 distances, the second search was over 0.05 eV lower at 5 (at worst by 0.08 eV, for Mg–La at 2.2 Å, or 4% of its energy of 2.11 eV), and the first at 4 (at worst by 0.12 eV, for Br–Zr at 2 Å, or 7.1% of its energy of -1.67 eV). At 24 test geometries of 12 pairs, a much finer grid, exact integrals on the same density, and dropping fewer nearly dependent functions each moved r²SCAN's repulsion by at most 0.004 eV, and at most 0.7%.", "lab_check": "This sort of pair hasn't been checked against measurements, which we have only for pairs of noble gases. Pairs of noble gases missed our check against 26 curves of 14 pairs, which were fitted to the scattering of fast beams between 1954 and 1974, and mostly come from one review (Leonas, Sov. Phys. Usp. 15, 266 (1973)). At the middles of those curves, from 0.4 to 78 eV, r²SCAN's closest approach is off by a mean 5.4% (the mark was 5%, the signed mean is +3.7% and the worst 13%), CCSD(T)'s by 5.4% and the ZBL formula's by 9.7%. In its changes between pairs, of a mean 0.61 Å, r²SCAN is off by 21% (the mark was a third), with the right sign in 219 of the 222 over 0.1 Å.", "doubts": ["Some of these results are doubtful; see the notes after them."], "free_atoms_in_r²SCAN": {"Mo": {"spin": 6, "highest_filled_level_eV": -4.82}, "Cs": {"spin": 1, "highest_filled_level_eV": -2.32}}, "energies_eV": [{"distance_Å": 0.35, "r²SCAN": 8729.3, "LDA": 8703.8, "PBE0": 8724.1, "ωB97M-V": 8729.0, "Hartree–Fock": 8748.6, "MP2": 8740.5, "CCSD(T)": 8742.0, "ZBL": 8988.2, "Kr–C": 8350.7, "Molière": 9400.2}, {"distance_Å": 0.4, "r²SCAN": 6013.8, "LDA": 5992.6, "PBE0": 6010.3, "ωB97M-V": 6014.2, "Hartree–Fock": 6032.6, "MP2": 6024.4, "CCSD(T)": 6026.0, "ZBL": 6205.9, "Kr–C": 5730.2, "Molière": 6744.5}, {"distance_Å": 0.45, "r²SCAN": 4335.9, "LDA": 4318.0, "PBE0": 4333.6, "ωB97M-V": 4336.7, "Hartree–Fock": 4354.6, "MP2": 4346.1, "CCSD(T)": 4348.0, "ZBL": 4405.5, "Kr–C": 4036.9, "Molière": 4943.7}, {"distance_Å": 0.5, "r²SCAN": 3224.2, "LDA": 3208.6, "PBE0": 3222.5, "ωB97M-V": 3225.1, "Hartree–Fock": 3243.3, "MP2": 3233.5, "CCSD(T)": 3235.6, "ZBL": 3198.7, "Kr–C": 2906.7, "Molière": 3681.1}, {"distance_Å": 0.6, "r²SCAN": 1848.2, "LDA": 1835.0, "PBE0": 1846.7, "ωB97M-V": 1848.9, "Hartree–Fock": 1866.1, "MP2": 1854.0, "CCSD(T)": 1856.0, "ZBL": 1777.2, "Kr–C": 1587.7, "Molière": 2110.0}, {"distance_Å": 0.7, "r²SCAN": 1073.1, "LDA": 1062.9, "PBE0": 1072.3, "ωB97M-V": 1074.1, "Hartree–Fock": 1088.6, "MP2": 1076.6, "CCSD(T)": 1078.8, "ZBL": 1040.8, "Kr–C": 914.5, "Molière": 1247.4}, {"distance_Å": 0.8, "r²SCAN": 653.8, "LDA": 645.4, "PBE0": 653.7, "ωB97M-V": 654.8, "Hartree–Fock": 668.6, "MP2": 657.2, "CCSD(T)": 658.9, "ZBL": 633.8, "Kr–C": 547.4, "Molière": 753.5}, {"distance_Å": 0.9, "r²SCAN": 418.4, "LDA": 411.6, "PBE0": 418.6, "ωB97M-V": 419.4, "Hartree–Fock": 432.3, "MP2": 419.9, "CCSD(T)": 422.7, "ZBL": 398.1, "Kr–C": 337.1, "Molière": 462.5}, {"distance_Å": 1.0, "r²SCAN": 276.2, "LDA": 270.5, "PBE0": 276.3, "ωB97M-V": 276.8, "Hartree–Fock": 287.9, "MP2": 277.5, "CCSD(T)": 279.5, "ZBL": 256.6, "Kr–C": 211.9, "Molière": 287.5}, {"distance_Å": 1.1, "r²SCAN": 184.6, "LDA": 179.6, "PBE0": 184.6, "ωB97M-V": 184.9, "Hartree–Fock": 194.6, "MP2": 185.2, "CCSD(T)": 187.1, "ZBL": 169.1, "Kr–C": 135.3, "Molière": 180.5}, {"distance_Å": 1.2, "r²SCAN": 124.2, "LDA": 119.9, "PBE0": 124.2, "ωB97M-V": 124.6, "Hartree–Fock": 133.4, "MP2": 124.3, "CCSD(T)": 126.1, "ZBL": 113.8, "Kr–C": 87.42, "Molière": 114.3}, {"distance_Å": 1.3, "r²SCAN": 84.37, "LDA": 80.74, "PBE0": 84.33, "ωB97M-V": 84.77, "Hartree–Fock": 92.0, "MP2": 84.28, "CCSD(T)": 85.77, "ZBL": 77.92, "Kr–C": 57.02, "Molière": 72.84}, {"distance_Å": 1.4, "r²SCAN": 56.46, "LDA": 53.43, "PBE0": 56.41, "ωB97M-V": 56.71, "Hartree–Fock": 63.12, "MP2": 56.32, "CCSD(T)": 57.46, "ZBL": 54.27, "Kr–C": 37.47, "Molière": 46.72}, {"distance_Å": 1.5, "r²SCAN": 38.05, "LDA": 35.4, "PBE0": 37.99, "ωB97M-V": 38.17, "Hartree–Fock": 44.01, "MP2": 37.72, "CCSD(T)": 38.75, "ZBL": 38.37, "Kr–C": 24.77, "Molière": 30.11}, {"distance_Å": 1.6, "r²SCAN": 25.77, "LDA": 23.23, "PBE0": 25.56, "ωB97M-V": 25.52, "Hartree–Fock": 30.98, "MP2": 25.2, "CCSD(T)": 26.12, "ZBL": 27.5, "Kr–C": 16.46, "Molière": 19.5}, {"distance_Å": 1.8, "r²SCAN": 11.73, "LDA": 9.516, "PBE0": 11.46, "ωB97M-V": 11.31, "Hartree–Fock": 15.76, "MP2": 10.97, "CCSD(T)": 11.74, "ZBL": 14.65, "Kr–C": 7.36, "Molière": 8.267}, {"distance_Å": 2.0, "r²SCAN": 5.467, "LDA": 3.566, "PBE0": 5.247, "ωB97M-V": 4.985, "Hartree–Fock": 8.465, "MP2": 5.23, "CCSD(T)": 5.421, "ZBL": 8.111, "Kr–C": 3.334, "Molière": 3.549}, {"distance_Å": 2.2, "r²SCAN": 2.559, "LDA": 1.256, "PBE0": 2.53, "ωB97M-V": 2.341, "Hartree–Fock": 4.899, "MP2": 2.562, "CCSD(T)": 2.512, "ZBL": 4.629, "Kr–C": 1.526, "Molière": 1.539}, {"distance_Å": 2.4, "r²SCAN": 1.164, "LDA": 0.107, "PBE0": 1.171, "ωB97M-V": 0.933, "Hartree–Fock": 2.986, "MP2": 1.354, "CCSD(T)": 1.072, "ZBL": 2.703, "Kr–C": 0.704, "Molière": 0.673}, {"distance_Å": 2.6, "r²SCAN": 0.472, "LDA": -0.428, "PBE0": 0.472, "ωB97M-V": 0.157, "Hartree–Fock": 1.887, "MP2": 0.635, "CCSD(T)": 0.286, "ZBL": 1.606, "Kr–C": 0.327, "Molière": 0.296}, {"distance_Å": 2.8, "r²SCAN": 0.054, "LDA": -0.753, "PBE0": 0.022, "ωB97M-V": -0.344, "Hartree–Fock": 1.21, "MP2": 0.169, "CCSD(T)": -0.204, "ZBL": 0.966, "Kr–C": 0.153, "Molière": 0.131}, {"distance_Å": 3.0, "r²SCAN": -0.217, "LDA": -0.971, "PBE0": -0.278, "ωB97M-V": -0.664, "Hartree–Fock": 0.766, "MP2": -0.133, "CCSD(T)": -0.511, "ZBL": 0.587, "Kr–C": 0.072, "Molière": 0.058}], "closest_approach": {"about": "The turning point of a head-on collision with that energy in the centre-of-mass frame, by interpolating each method's energies.", "values": [{"energy_eV": 1, "distance_Å": {"r²SCAN": 2.437, "LDA": 2.234, "PBE0": 2.439, "ωB97M-V": 2.387, "Hartree–Fock": 2.884, "MP2": 2.487, "CCSD(T)": 2.414, "ZBL": 2.786, "Kr–C": 2.309, "Molière": 2.304}, "formulas'_errors_in_%_of_r²SCAN's_distance": {"ZBL": 14.3, "Kr–C": -5.3, "Molière": -5.5}, "of_the_methods_but_Hartree–Fock": {"spread_in_%_of_r²SCAN's_distance": 10.4, "against_ZBL": "all stop the atoms closer together"}}, {"energy_eV": 3, "distance_Å": {"r²SCAN": 2.158, "LDA": 2.036, "PBE0": 2.153, "ωB97M-V": 2.136, "Hartree–Fock": 2.398, "MP2": 2.154, "CCSD(T)": 2.155, "ZBL": 2.361, "Kr–C": 2.027, "Molière": 2.04}, "formulas'_errors_in_%_of_r²SCAN's_distance": {"ZBL": 9.4, "Kr–C": -6.1, "Molière": -5.5}, "of_the_methods_but_Hartree–Fock": {"spread_in_%_of_r²SCAN's_distance": 5.7, "against_ZBL": "all stop the atoms closer together"}}, {"energy_eV": 10, "distance_Å": {"r²SCAN": 1.841, "LDA": 1.789, "PBE0": 1.835, "ωB97M-V": 1.83, "Hartree–Fock": 1.944, "MP2": 1.824, "CCSD(T)": 1.841, "ZBL": 1.928, "Kr–C": 1.723, "Molière": 1.755}, "formulas'_errors_in_%_of_r²SCAN's_distance": {"ZBL": 4.7, "Kr–C": -6.4, "Molière": -4.7}, "of_the_methods_but_Hartree–Fock": {"spread_in_%_of_r²SCAN's_distance": 2.8, "against_ZBL": "all stop the atoms closer together"}}, {"energy_eV": 30, "distance_Å": {"r²SCAN": 1.561, "LDA": 1.54, "PBE0": 1.56, "ωB97M-V": 1.56, "Hartree–Fock": 1.609, "MP2": 1.557, "CCSD(T)": 1.565, "ZBL": 1.574, "Kr–C": 1.454, "Molière": 1.501}, "formulas'_errors_in_%_of_r²SCAN's_distance": {"ZBL": 0.8, "Kr–C": -6.9, "Molière": -3.9}, "of_the_methods_but_Hartree–Fock": {"spread_in_%_of_r²SCAN's_distance": 1.6, "against_ZBL": "all stop the atoms closer together"}}, {"energy_eV": 100, "distance_Å": {"r²SCAN": 1.256, "LDA": 1.246, "PBE0": 1.256, "ωB97M-V": 1.257, "Hartree–Fock": 1.278, "MP2": 1.256, "CCSD(T)": 1.26, "ZBL": 1.234, "Kr–C": 1.169, "Molière": 1.229}, "formulas'_errors_in_%_of_r²SCAN's_distance": {"ZBL": -1.8, "Kr–C": -6.9, "Molière": -2.1}, "of_the_methods_but_Hartree–Fock": {"spread_in_%_of_r²SCAN's_distance": 1.1, "against_ZBL": "all stop the atoms farther apart"}}, {"energy_eV": 300, "distance_Å": {"r²SCAN": 0.98, "LDA": 0.975, "PBE0": 0.98, "ωB97M-V": 0.98, "Hartree–Fock": 0.99, "MP2": 0.981, "CCSD(T)": 0.983, "ZBL": 0.964, "Kr–C": 0.925, "Molière": 0.991}, "formulas'_errors_in_%_of_r²SCAN's_distance": {"ZBL": -1.6, "Kr–C": -5.6, "Molière": 1.1}, "of_the_methods_but_Hartree–Fock": {"spread_in_%_of_r²SCAN's_distance": 0.8, "against_ZBL": "all stop the atoms farther apart"}}, {"energy_eV": 1000, "distance_Å": {"r²SCAN": 0.714, "LDA": 0.712, "PBE0": 0.714, "ωB97M-V": 0.714, "Hartree–Fock": 0.717, "MP2": 0.714, "CCSD(T)": 0.715, "ZBL": 0.708, "Kr–C": 0.683, "Molière": 0.743}, "formulas'_errors_in_%_of_r²SCAN's_distance": {"ZBL": -0.8, "Kr–C": -4.3, "Molière": 4.2}, "of_the_methods_but_Hartree–Fock": {"spread_in_%_of_r²SCAN's_distance": 0.4, "against_ZBL": "all stop the atoms farther apart"}}, {"energy_eV": 3000, "distance_Å": {"r²SCAN": 0.512, "LDA": 0.512, "PBE0": 0.512, "ωB97M-V": 0.513, "Hartree–Fock": 0.514, "MP2": 0.513, "CCSD(T)": 0.513, "ZBL": 0.51, "Kr–C": 0.4951, "Molière": 0.536}, "formulas'_errors_in_%_of_r²SCAN's_distance": {"ZBL": -0.4, "Kr–C": -3.4, "Molière": 4.6}, "of_the_methods_but_Hartree–Fock": {"spread_in_%_of_r²SCAN's_distance": 0.3, "against_ZBL": "all stop the atoms farther apart"}}]}, "momentum_transfer_cross_section": {"about": "The classical scattering integral of 1 − cos θ over the impact area, at that energy in the centre-of-mass frame, by our own quadrature. A calculated curve counts only where it's positive, so the pair's attraction is left out. The nuclear stopping is the energy that the moving atom loses to one at rest, integrated over the impact area, and so is that area times half its loss in a head-on collision. It's for the elements' mean masses, and leaves out electronic stopping.", "values": [{"energy_eV": 100, "area_Å²": {"r²SCAN": 5.67, "LDA": 5.59, "PBE0": 5.67, "ωB97M-V": 5.69, "MP2": 5.66, "CCSD(T)": 5.71, "ZBL": 5.52, "Kr–C": 4.9, "Molière": 5.35}, "formulas'_errors_in_%_of_r²SCAN's_area": {"ZBL": -2.6, "Kr–C": -13.6, "Molière": -5.7}, "nuclear_stopping": {"Mo on Cs": {"energy_in_the_laboratory_eV": 172, "eV_Å²": {"r²SCAN": 476.0, "ZBL": 463.0}}, "Cs on Mo": {"energy_in_the_laboratory_eV": 239, "eV_Å²": {"r²SCAN": 659.0, "ZBL": 641.0}}}}, {"energy_eV": 300, "area_Å²": {"r²SCAN": 3.59, "LDA": 3.56, "PBE0": 3.59, "ωB97M-V": 3.6, "MP2": 3.6, "CCSD(T)": 3.62, "ZBL": 3.44, "Kr–C": 3.15, "Molière": 3.57}, "formulas'_errors_in_%_of_r²SCAN's_area": {"ZBL": -4.2, "Kr–C": -12.3, "Molière": -0.7}, "nuclear_stopping": {"Mo on Cs": {"energy_in_the_laboratory_eV": 517, "eV_Å²": {"r²SCAN": 904.0, "ZBL": 865.0}}, "Cs on Mo": {"energy_in_the_laboratory_eV": 716, "eV_Å²": {"r²SCAN": 1250.0, "ZBL": 1200.0}}}}, {"energy_eV": 1000, "area_Å²": {"r²SCAN": 1.96, "LDA": 1.95, "PBE0": 1.96, "ωB97M-V": 1.96, "MP2": 1.97, "CCSD(T)": 1.97, "ZBL": 1.92, "Kr–C": 1.78, "Molière": 2.09}, "formulas'_errors_in_%_of_r²SCAN's_area": {"ZBL": -2.2, "Kr–C": -9.0, "Molière": 6.9}, "nuclear_stopping": {"Mo on Cs": {"energy_in_the_laboratory_eV": 1722, "eV_Å²": {"r²SCAN": 1640.0, "ZBL": 1610.0}}, "Cs on Mo": {"energy_in_the_laboratory_eV": 2385, "eV_Å²": {"r²SCAN": 2280.0, "ZBL": 2230.0}}}}, {"energy_eV": 3000, "area_Å²": {"r²SCAN": 1.06, "LDA": 1.05, "PBE0": 1.06, "ωB97M-V": 1.06, "MP2": 1.06, "CCSD(T)": 1.06, "ZBL": 1.04, "Kr–C": 0.973, "Molière": 1.15}, "formulas'_errors_in_%_of_r²SCAN's_area": {"ZBL": -1.9, "Kr–C": -8.0, "Molière": 9.1}, "nuclear_stopping": {"Mo on Cs": {"energy_in_the_laboratory_eV": 5166, "eV_Å²": {"r²SCAN": 2660.0, "ZBL": 2610.0}}, "Cs on Mo": {"energy_in_the_laboratory_eV": 7155, "eV_Å²": {"r²SCAN": 3680.0, "ZBL": 3610.0}}}}]}, "electronic_states": {"about": "In r²SCAN. The screening is the energy as a share of the bare nuclei's repulsion. The spin is the excess of electrons with one spin over those with the other, or 2S. Where S² is well over S(S + 1), the determinant mixes several spin states, and its spin needn't be the true ground state's. Other methods' spins are given where their lowest configuration's differs. A dipole is positive if the second atom's end is. The next configuration's energy is over the lowest's, and is given only where one that was run lies within 1 eV. It has to differ in its numbers of σ, π, δ or φ electrons, or of doubly filled orbitals.", "values": [{"distance_Å": 0.35, "screening": 0.0919, "electrons": "36 σ, 40 π, 17 δ, 4 φ", "spin": 1, "S²": 0.75, "highest_filled_level_eV": -2.77, "dipole_D": -4.32, "starts_tried": 15}, {"distance_Å": 0.4, "screening": 0.0723, "electrons": "36 σ, 39 π, 18 δ, 4 φ", "spin": 3, "S²": 3.76, "highest_filled_level_eV": -3.6, "dipole_D": -4.17, "next_configuration_eV": 0.98, "starts_tried": 21}, {"distance_Å": 0.45, "screening": 0.0587, "electrons": "36 σ, 38 π, 19 δ, 4 φ", "spin": 3, "S²": 3.76, "highest_filled_level_eV": -3.64, "dipole_D": -3.7, "starts_tried": 25}, {"distance_Å": 0.5, "screening": 0.0485, "electrons": "36 σ, 38 π, 20 δ, 3 φ", "spin": 3, "S²": 3.76, "highest_filled_level_eV": -3.78, "dipole_D": -3.38, "next_configuration_eV": 0.25, "starts_tried": 28}, {"distance_Å": 0.6, "screening": 0.0333, "electrons": "37 σ, 40 π, 20 δ", "spin": 1, "S²": 0.75, "highest_filled_level_eV": -3.87, "dipole_D": 1.56, "next_configuration_eV": 0.02, "starts_tried": 23}, {"distance_Å": 0.7, "screening": 0.0226, "electrons": "38 σ, 42 π, 17 δ", "spin": 3, "S²": 3.79, "highest_filled_level_eV": -3.34, "dipole_D": -1.31, "next_configuration_eV": 0.82, "starts_tried": 21}, {"distance_Å": 0.8, "screening": 0.0157, "electrons": "38 σ, 43 π, 16 δ", "spin": 1, "S²": 0.76, "highest_filled_level_eV": -3.87, "dipole_D": 2.91, "next_configuration_eV": 0.64, "starts_tried": 17}, {"distance_Å": 0.9, "screening": 0.0113, "electrons": "37 σ, 44 π, 16 δ", "spin": 1, "S²": 0.77, "highest_filled_level_eV": -4.15, "dipole_D": 3.47, "starts_tried": 8}, {"distance_Å": 1.0, "screening": 0.0083, "electrons": "37 σ, 44 π, 16 δ", "spin": 1, "S²": 0.76, "highest_filled_level_eV": -4.28, "dipole_D": 3.31, "starts_tried": 7}, {"distance_Å": 1.1, "screening": 0.0061, "electrons": "38 σ, 43 π, 16 δ", "spin": 1, "S²": 0.76, "highest_filled_level_eV": -4.56, "dipole_D": 2.4, "next_configuration_eV": 0.03, "starts_tried": 15}, {"distance_Å": 1.2, "screening": 0.00448, "electrons": "39 σ, 42 π, 16 δ", "spin": 3, "S²": 3.76, "highest_filled_level_eV": -4.35, "dipole_D": 1.27, "spin_in_other_methods": {"ωB97M-V": 1, "Hartree–Fock": 1, "CCSD(T)": 1}, "next_configuration_eV": 0.13, "starts_tried": 24}, {"distance_Å": 1.3, "screening": 0.0033, "electrons": "40 σ, 42 π, 15 δ", "spin": 3, "S²": 3.76, "highest_filled_level_eV": -4.54, "dipole_D": 0.15, "spin_in_other_methods": {"LDA": 1, "MP2": 1}, "next_configuration_eV": 0.08, "starts_tried": 25}, {"distance_Å": 1.4, "screening": 0.00238, "electrons": "40 σ, 42 π, 15 δ", "spin": 3, "S²": 3.76, "highest_filled_level_eV": -4.3, "dipole_D": 0.06, "next_configuration_eV": 0.83, "starts_tried": 21}, {"distance_Å": 1.5, "screening": 0.00172, "electrons": "40 σ, 42 π, 15 δ", "spin": 3, "S²": 3.76, "highest_filled_level_eV": -3.58, "dipole_D": 0.14, "next_configuration_eV": 0.4, "starts_tried": 21}, {"distance_Å": 1.6, "screening": 0.00124, "electrons": "40 σ, 42 π, 15 δ", "spin": 3, "S²": 3.76, "highest_filled_level_eV": -3.09, "dipole_D": 0.34, "next_configuration_eV": 0.09, "starts_tried": 21}, {"distance_Å": 1.8, "screening": 0.000634, "electrons": "40 σ, 43 π, 14 δ", "spin": 3, "S²": 3.77, "highest_filled_level_eV": -2.96, "dipole_D": 0.61, "spin_in_other_methods": {"Hartree–Fock": 5}, "next_configuration_eV": 0.3, "starts_tried": 16}, {"distance_Å": 2.0, "screening": 0.000329, "electrons": "40 σ, 43 π, 14 δ", "spin": 3, "S²": 3.78, "highest_filled_level_eV": -2.73, "dipole_D": 1.64, "spin_in_other_methods": {"Hartree–Fock": 5}, "next_configuration_eV": 0.19, "starts_tried": 21}, {"distance_Å": 2.2, "screening": 0.000169, "electrons": "41 σ, 42 π, 14 δ", "spin": 5, "S²": 8.81, "highest_filled_level_eV": -3.14, "dipole_D": 6.09, "spin_in_other_methods": {"LDA": 3}, "next_configuration_eV": 0.27, "starts_tried": 20}, {"distance_Å": 2.4, "screening": 8.4e-05, "electrons": "41 σ, 42 π, 14 δ", "spin": 5, "S²": 8.85, "highest_filled_level_eV": -2.94, "dipole_D": 6.32, "next_configuration_eV": 0.28, "starts_tried": 20}, {"distance_Å": 2.6, "screening": 3.69e-05, "electrons": "41 σ, 42 π, 14 δ", "spin": 5, "S²": 8.89, "highest_filled_level_eV": -2.75, "dipole_D": 6.54, "next_configuration_eV": 0.42, "starts_tried": 21}, {"distance_Å": 2.8, "screening": 4.53e-06, "electrons": "41 σ, 42 π, 14 δ", "spin": 5, "S²": 8.91, "highest_filled_level_eV": -2.67, "dipole_D": 6.66, "next_configuration_eV": 0.66, "starts_tried": 16}, {"distance_Å": 3.0, "screening": -1.96e-05, "electrons": "41 σ, 42 π, 14 δ", "spin": 5, "S²": 8.93, "highest_filled_level_eV": -2.64, "dipole_D": 6.62, "next_configuration_eV": 0.63, "starts_tried": 17}]}, "convergence_with_the_basis": [{"distance_Å": 0.5, "r²SCAN_eV": {"double_zeta": 3260.4, "triple_zeta": 3224.2, "quadruple_zeta": 3207.5}, "triple_over_quadruple_in_%": 0.5}, {"distance_Å": 1.0, "r²SCAN_eV": {"double_zeta": 281.2, "triple_zeta": 276.2, "quadruple_zeta": 274.3}, "triple_over_quadruple_in_%": 0.7}, {"distance_Å": 1.6, "r²SCAN_eV": {"double_zeta": 26.27, "triple_zeta": 25.77, "quadruple_zeta": 25.58}, "triple_over_quadruple_in_%": 0.7}, {"distance_Å": 2.2, "r²SCAN_eV": {"double_zeta": 2.662, "triple_zeta": 2.559, "quadruple_zeta": 2.525}, "triple_over_quadruple_in_%": 1.3}], "against_VASP": {"about": "How close VASP's PAW files can come. These are other runs than those above: r²SCAN without spin and with Fermi smearing of 0.3 eV, for the pair and its atoms, so that both codes treat spin and occupations alike. The values are free energies. VASP had its PBE-made files, a cubic box of 11 Å and the stated cutoff. Its error is against PySCF with all electrons, and includes those of its frozen cores, its overlapping spheres, its cutoff and its box, and that of PySCF's basis. The box's reached 3.5% in tests with Cs, at 3 eV. VASP's error is given as a percentage only where the all-electron repulsion is over 3 eV. A null is a run that didn't converge or finish, as VASP's may not where its spheres overlap far.", "values": [{"distance_Å": 1.0, "all_electrons_eV": 272.4, "VASP_eV": {"Mo and Cs_sv at 400 eV": 170.3, "Mo_pv and Cs_sv at 400 eV": 260.1, "Mo_sv_GW and Cs_sv_GW at 900 eV": 284.1}, "error_in_%": {"Mo and Cs_sv at 400 eV": -37.5, "Mo_pv and Cs_sv at 400 eV": -4.5, "Mo_sv_GW and Cs_sv_GW at 900 eV": 4.3}}, {"distance_Å": 1.1, "all_electrons_eV": 180.5, "VASP_eV": {"Mo and Cs_sv at 400 eV": 129.1, "Mo_pv and Cs_sv at 400 eV": 182.7, "Mo_sv_GW and Cs_sv_GW at 900 eV": 200.1}, "error_in_%": {"Mo and Cs_sv at 400 eV": -28.5, "Mo_pv and Cs_sv at 400 eV": 1.2, "Mo_sv_GW and Cs_sv_GW at 900 eV": 10.9}}, {"distance_Å": 1.2, "all_electrons_eV": 120.3, "VASP_eV": {"Mo and Cs_sv at 400 eV": 97.85, "Mo_pv and Cs_sv at 400 eV": 128.2, "Mo_sv_GW and Cs_sv_GW at 900 eV": 140.5}, "error_in_%": {"Mo and Cs_sv at 400 eV": -18.6, "Mo_pv and Cs_sv at 400 eV": 6.6, "Mo_sv_GW and Cs_sv_GW at 900 eV": 16.8}}, {"distance_Å": 1.3, "all_electrons_eV": 80.51, "VASP_eV": {"Mo and Cs_sv at 400 eV": 72.71, "Mo_pv and Cs_sv at 400 eV": 88.92, "Mo_sv_GW and Cs_sv_GW at 900 eV": 96.83}, "error_in_%": {"Mo and Cs_sv at 400 eV": -9.7, "Mo_pv and Cs_sv at 400 eV": 10.5, "Mo_sv_GW and Cs_sv_GW at 900 eV": 20.3}}, {"distance_Å": 1.4, "all_electrons_eV": 53.05, "VASP_eV": {"Mo and Cs_sv at 400 eV": 52.88, "Mo_pv and Cs_sv at 400 eV": 60.71, "Mo_sv_GW and Cs_sv_GW at 900 eV": 64.97}, "error_in_%": {"Mo and Cs_sv at 400 eV": -0.3, "Mo_pv and Cs_sv at 400 eV": 14.4, "Mo_sv_GW and Cs_sv_GW at 900 eV": 22.5}}, {"distance_Å": 1.5, "all_electrons_eV": 34.68, "VASP_eV": {"Mo and Cs_sv at 400 eV": 37.42, "Mo_pv and Cs_sv at 400 eV": 40.58, "Mo_sv_GW and Cs_sv_GW at 900 eV": 41.97}, "error_in_%": {"Mo and Cs_sv at 400 eV": 7.9, "Mo_pv and Cs_sv at 400 eV": 17.0, "Mo_sv_GW and Cs_sv_GW at 900 eV": 21.0}}, {"distance_Å": 1.6, "all_electrons_eV": 22.34, "VASP_eV": {"Mo and Cs_sv at 400 eV": 25.61, "Mo_pv and Cs_sv at 400 eV": 26.39, "Mo_sv_GW and Cs_sv_GW at 900 eV": 26.01}, "error_in_%": {"Mo and Cs_sv at 400 eV": 14.6, "Mo_pv and Cs_sv at 400 eV": 18.1, "Mo_sv_GW and Cs_sv_GW at 900 eV": 16.4}}, {"distance_Å": 1.8, "all_electrons_eV": 8.399, "VASP_eV": {"Mo and Cs_sv at 400 eV": 10.57, "Mo_pv and Cs_sv at 400 eV": 10.1, "Mo_sv_GW and Cs_sv_GW at 900 eV": 9.052}, "error_in_%": {"Mo and Cs_sv at 400 eV": 25.8, "Mo_pv and Cs_sv at 400 eV": 20.2, "Mo_sv_GW and Cs_sv_GW at 900 eV": 7.8}}, {"distance_Å": 2.0, "all_electrons_eV": 2.205, "VASP_eV": {"Mo and Cs_sv at 400 eV": 3.315, "Mo_pv and Cs_sv at 400 eV": 3.013, "Mo_sv_GW and Cs_sv_GW at 900 eV": 2.475}}, {"distance_Å": 2.2, "all_electrons_eV": -0.305, "VASP_eV": {"Mo and Cs_sv at 400 eV": 0.247, "Mo_pv and Cs_sv at 400 eV": 0.149, "Mo_sv_GW and Cs_sv_GW at 900 eV": -0.146}}, {"distance_Å": 2.4, "all_electrons_eV": -1.145, "VASP_eV": {"Mo and Cs_sv at 400 eV": -0.857, "Mo_pv and Cs_sv at 400 eV": -0.866, "Mo_sv_GW and Cs_sv_GW at 900 eV": -1.04}}]}, "notes_on_the_results": {"doubts": ["At 2, 2.4, 2.6, 2.8, 3 Å a coupled-cluster amplitude is over 0.25, so one determinant describes the pair poorly, and MP2 and CCSD(T) are less sure there."]}, "run_times": ["a free atom's levels in PySCF, in r²SCAN and then Hartree–Fock, to choose its frozen core, 2 runs (1 atoms): 6 to 10 s each on 16 vCPUs (AMD EPYC).", "all-electron runs of a free atom in PySCF: a search of its configurations in r²SCAN, and then LDA, PBE0, ωB97M-V, Hartree–Fock, MP2 and CCSD(T), 2 runs (1 atoms): 116 to 209 s each on 16 vCPUs (AMD EPYC).", "all-electron runs of the pair at each distance in PySCF: a search of its configurations in r²SCAN, and then LDA, PBE0, ωB97M-V, Hartree–Fock, MP2 and CCSD(T) (2 atoms): 12,312 s on 32 vCPUs (AMD EPYC).", "a search of the pair's configurations, in all-electron Hartree–Fock in PySCF (2 atoms): 5,886 s on 16 vCPUs (AMD EPYC).", "all-electron runs of a free atom in PySCF, from each high-spin filling of its s and d orbitals: r²SCAN, LDA, PBE0, ωB97M-V, Hartree–Fock, MP2 and CCSD(T) (1 atoms): 227 s on 16 vCPUs (AMD EPYC).", "all-electron r²SCAN single points without spin in PySCF, of the pair and its atoms (2 atoms): 233 s on 16 vCPUs (AMD EPYC)."]}